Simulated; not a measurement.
{"formula": "MgPtCu2", "space_group": "I-4m2", "property": "relaxed structure and formation energy", "method": {"name": "r²SCAN", "program": "our DFT code", "known_error": "On alloys and other crystals with few anions or none in our tests, it missed measured formation enthalpies by 0.05 eV per atom and volumes by 1.5% on average. Its competing phases and elements may have used any of our builds. Put on one zero, their energies agreed within 0.13 meV per atom in nine of ten, but about one magnetic run in fifty ended in another state."}, "notes": ["A learned potential took the relaxation's first steps, and DFT finished it. No distortion of lower symmetry was looked for, except any that an order of spins or orbitals brings, so the crystal may be unstable against one.", "The values with spin–orbit coupling rest on a further run, with no atom moved. All the others leave it out. In our tests on six compounds, our DFT code and VASP differed by 0.01 eV per atom on average in the coupling's effect on the formation energy.", "The hull is built from a list of measured and predicted phases of these elements, in the same method. Most of those were relaxed by a learned potential and then loosely by DFT, which in a few left the potential's cell as it was.", "In our tests the cohesive energies of 22 transition metals missed by 0.4 eV per atom on average, and a compound carries its elements' errors in proportion.", "The states at the Fermi level are averaged over about 0.1 eV.", "A label such as Cu1 counts that element's sites, in the structure's order.", "The formation energy is relative to hcp Mg, fcc Pt and fcc Cu.", "Our list of phases has no other structure of this formula, so none was compared."], "structure": {"cell": {"a": 3.812, "c": 7.522}, "sites": [["Mg", "2a", 0, 0, 0], ["Pt", "2c", 0, 0.5, 0.25], ["Cu", "2b", 0, 0, 0.5], ["Cu", "2d", 0, 0.5, 0.75]], "relaxed_in": "r²SCAN", "before_relaxation": {"source": "a calculated one from the Alexandria database", "space_group": "I-4m2", "cell": {"a": 3.86, "c": 7.579}, "sites": [["Mg", "2a", 0, 0, 0], ["Pt", "2c", 0, 0.5, 0.25], ["Cu", "2b", 0, 0, 0.5], ["Cu", "2d", 0, 0.5, 0.75]]}}, "values": {"formation_energy_eV_per_atom": -0.367, "energy_above_hull_meV_per_atom": 89, "cohesive_energy_eV_per_atom": 4.16, "band_gap_eV": 0.0, "states_at_fermi_level_per_eV_per_atom": 0.25, "unenhanced_sommerfeld_coefficient_mJ_per_K2_per_mol_of_atoms": 0.58, "density_g_per_cm3": 10.53, "volume_Å3_per_atom": 13.66, "magnetic_order": "none", "formation_energy_with_spin_orbit_eV_per_atom": -0.35, "band_gap_with_spin_orbit_eV": 0.0, "states_at_fermi_level_with_spin_orbit_per_eV_per_atom": 0.25, "dimensions_of_bonding": 3, "is_polar": false, "nearest_neighbours_Å": {"Mg–Cu": 2.68, "Mg–Pt": 2.68, "Pt–Cu": 2.68}, "neighbours": {"Mg": "4 Pt at 2.68 Å and 8 Cu (4 at 2.68 and 4 at 2.70 Å) [cuboctahedron]", "Pt": "4 Mg at 2.68 Å and 8 Cu (4 at 2.68 and 4 at 2.70 Å) [cuboctahedron]", "Cu1": "4 Pt at 2.68 Å, 4 Cu at 2.68 Å and 4 Mg at 2.70 Å [cuboctahedron]", "Cu2": "4 Mg at 2.68 Å, 4 Cu at 2.68 Å and 4 Pt at 2.70 Å [cuboctahedron]"}, "shortest_distances_of_other_pairs_Å": {"Mg–Mg": 3.81, "Pt–Pt": 3.81}, "lowest_mixture_of_other_formulas": [{"formula": "MgPt", "space_group": "P4/mmm", "share_of_atoms": 0.5, "formation_energy_eV_per_atom": -0.912, "structure_is_by_analogy": true}, {"formula": "Cu", "share_of_atoms": 0.5}], "energy_above_that_mixture_meV_per_atom": 89}, "notes_on_the_results": {"notes": ["No lower state came from starting with parallel spins."]}, "run_times": {"relaxation_and_ground_state": ["The learned potential PET-MAD, first guess at the structure, which DFT may not use (4 atoms): 16 s on 4 vCPUs (AMD EPYC).", "Our DFT code, r²SCAN single point, 4 runs (4 atoms): from 8 s (144 k-points, spin-polarised) to 16 s (600 k-points, spin-polarised, light settings) on 4 vCPUs (Intel Xeon), summing to 44 s.", "Our DFT code, r²SCAN relaxation (4 atoms, 800 k-points, 4 steps): 13 s on 4 vCPUs (Intel Xeon).", "Our DFT code, r²SCAN relaxation (4 atoms, 3,888 k-points, 6 steps): 19 s on 16 vCPUs (Intel Xeon).", "Our DFT code, r²SCAN single point with band energies (4 atoms, 800 k-points, bands at 301 k-points): 28 s on 4 vCPUs (Intel Xeon).", "Our DFT code, r²SCAN single point with density of states (4 atoms, 15×15×15 k-mesh): 40 s on 4 vCPUs (Intel Xeon).", "Our DFT code, r²SCAN+SOC single point with density of states (4 atoms, 15×15×15 k-mesh): 24 s on 16 vCPUs (Intel Xeon).", "Together these used 21 vCPU-minutes."]}}